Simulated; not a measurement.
{"formula": "BaLaPd2Zn2", "space_group": "P-3m1", "property": "electric field gradients and quadrupole couplings", "method": {"name": "r²SCAN", "program": "our DFT code", "known_error": "In our tests on 74 crystals, 83 quadrupole couplings of various elements lay typically 10% from the measured ones, and within 25% four times in five, though small ones can be far off."}, "notes": ["The gradients are for atoms at rest. Vzz is the tensor's principal value of largest size. A coupling is the size of eQVzz/h, for the isotope's tabulated quadrupole moment Q (Stone, IAEA, INDC(NDS)-0833, 2021).", "The gradient at Pd is what is left of large parts that cancel. In our repeats of gradients over 0.3 × 10²¹ V/m² that passed our other checks, our DFT code's and VASP's sizes differed by over a quarter at 3 of 36 sites of Pd and 12 of 55 of Pt."], "caution": "Some of these results are doubtful; see the notes after them.", "structure": {"cell": {"a": 4.504, "c": 8.404}, "sites": [["Ba", "1a", 0, 0, 0], ["La", "1b", 0, 0, 0.5], ["Pd", "2d", "1/3", "2/3", 0.2909], ["Zn", "2d", "1/3", "2/3", 0.7236]], "relaxed_in": "r²SCAN", "starting_structure": "a calculated one from the Alexandria database"}, "values": {"sites": {"Ba": {"Vzz_1e21_V_per_m2": -7.86, "asymmetry": 0.0, "isotope": "137Ba", "quadrupole_coupling_size_MHz": 44.8, "highest_NQR_line_MHz": 22.4}, "La": {"Vzz_1e21_V_per_m2": 3.11, "asymmetry": 0.0, "Vzz_axis": "along c", "isotope": "139La", "quadrupole_coupling_size_MHz": 15.5, "highest_NQR_line_MHz": 3.32}, "Pd": {"Vzz_1e21_V_per_m2": 5.98, "asymmetry": 0.0, "isotope": "105Pd", "quadrupole_coupling_size_MHz": 95.4, "highest_NQR_line_MHz": 28.6}, "Zn": {"Vzz_1e21_V_per_m2": 7.42, "asymmetry": 0.0, "isotope": "67Zn", "quadrupole_coupling_size_MHz": 21.9, "highest_NQR_line_MHz": 6.56}}}, "ground_state": {"method": "r²SCAN", "program": "our DFT code", "energy_above_hull_meV_per_atom": 6, "magnetic_order": "none"}, "notes_on_the_results": {"notes": ["At Ba, Pd and Zn, a coarser mesh of k-points may change the gradient by up to a quarter, or by 0.04 × 10²¹ V/m² where it is small."]}, "run_times": {"this_property": ["Our DFT code, r²SCAN single point with electric field gradients (6 atoms, 3,087 k-points): 13 s on 16 vCPUs (AMD EPYC).", "Our DFT code, r²SCAN single point with electric field gradients (6 atoms, 1,536 k-points): 25 s on 4 vCPUs (AMD EPYC).", "Together these used 5.1 vCPU-minutes."]}}